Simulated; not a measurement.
{"formula": "Hf2VFeAl2", "space_group": "Amm2", "property": "orbital make-up of the electronic states", "method": {"name": "r²SCAN, with Löwdin's projections of the states", "program": "our DFT code", "known_error": "In our tests on 61 crystals, our DFT code and VASP agreed within 0.05 eV on a centre and 1 point on a share nine times in ten, but another choice of orbitals often changes a share by 10 to 60% of itself, and typically moves a centre by 0.1 eV, or by 0.3 for an early metal's d and 0.7 for a metal's p."}, "notes": ["Our DFT code projects the states on free atoms' orbitals, made orthogonal by Löwdin's method, and our own script averages over energy, so counts and shares are approximate.", "A shell's centre is the mean energy of the middle 80% of its filled states, over all its element's atoms, and its marks are the means around their 10% and 90% points. Its count includes its share of the bonds, so a formally empty shell has one too.", "Energies are from the Fermi level, and states are counted down to −12 eV, or −17 for Hf 5d, V 3d and Al 3p. A shell may have gaps between its marks, so its centre is a mean and needn't be a level. Weight in a distant band can pull a mark far out, and the centre too.", "Densities of states are of both spins, and are converged to about 5%, except beside narrow peaks and in dips. Those at the Fermi level are averaged over about 0.1 eV, so beside a steep edge they take in its tail.", "The rest of the states lies in shells that aren't named, such as most elements' outer s, or in no orbital, as between the atoms. Most metals' empty p shells aren't projected on, so their neighbours' counts and shares take in part of that weight.", "These states are calculated without spin–orbit coupling, which would split Hf 5d.", "The remaining notes are on the crystal's structure and ground state.", "r²SCAN puts the magnetic metals Cr, Fe and Co too low in energy beside many of their compounds, so one that has been made can seem unstable, most of all where that element is among its competing phases.", "r²SCAN can give a metal moments that are too large, or that the real one lacks, and can choose the wrong order."], "values": {"filled_shells": {"Hf 5d": {"electrons_per_atom": 3.1, "centre_eV": -1.81, "lower_mark_eV": -4.7, "upper_mark_eV": -0.3}, "V 3d": {"electrons_per_atom": 3.9, "centre_eV": -1.59, "lower_mark_eV": -3.3, "upper_mark_eV": -0.4}, "Fe 3d": {"electrons_per_atom": 6.7, "centre_eV": -2.5, "lower_mark_eV": -3.8, "upper_mark_eV": -0.7}, "Al 3p": {"electrons_per_atom": 2.5, "centre_eV": -3.21, "lower_mark_eV": -6.8, "upper_mark_eV": -0.8}}, "states_at_the_fermi_level_per_eV_per_atom": 0.69, "mean_states_per_eV_per_atom_in_ranges_from_the_fermi_level": {"−1.5 to 0 eV": 0.98, "−0.3 to 0 eV": 0.77, "0 to 0.3 eV": 0.77, "0 to 1.5 eV": 0.79}, "shares_at_the_fermi_level_percent": {"Hf 5d": 44, "V 3d": 20, "Fe 3d": 16, "Al 3p": 10, "the rest": 10}, "states_at_the_fermi_level_per_eV_per_atom_of_its_element": {"Hf 5d": 0.92, "V 3d": 0.81, "Fe 3d": 0.67, "Al 3p": 0.21}}, "structure": {"cell": {"a": 8.45, "b": 5.226, "c": 8.88}, "sites": [["Hf", "4c", 0.183, 0, 0], ["Hf", "4c", 0.3138, 0, 0.333], ["V", "4d", 0, 0.2317, 0.2574], ["Fe", "2a", 0, 0, 0.4994], ["Fe", "2b", 0.5, 0, 0.8346], ["Al", "4c", 0.2471, 0, 0.669], ["Al", "4e", 0.5, 0.2431, 0.0771]], "relaxed_in": "r²SCAN", "starting_structure": "a calculated one, made by putting other elements into a structure from the Materials Project or the Crystallography Open Database and relaxing it with the learned potential PET-OMat"}, "ground_state": {"method": "r²SCAN", "program": "our DFT code", "energy_above_hull_meV_per_atom": 54, "magnetic_order": "ferrimagnetic"}, "notes_on_the_results": {"notes": ["Within 1.5 eV of the Fermi level the density of states, per eV and atom and averaged over about 0.1 eV, is highest (1.19) at −1.35 eV. Within 1.5 eV of the Fermi level it is lowest (0.57) at +0.65 eV."]}, "run_times": {"this_property": ["Our DFT code, r²SCAN single point with density of states (12 atoms, 320 k-points, 1,800-point k-mesh for the density of states, spin-polarised): 3.2 min on 16 vCPUs (AMD EPYC)."]}}